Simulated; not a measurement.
{"material": "amorphous Hf₉₀Al₅La₅ oxide", "nominal_atomic_percent": {"Al": 1.69, "Hf": 30.51, "La": 1.69, "O": 66.1}, "how_its_cells_were_made": "The learned potential PET-MAD-S 1.6 cooled 6 melts of about 99 atoms (starting temperature 4300 to 4500 K) at 94 to 99 K/ps, with its pressure corrected to DFT's, to 45% of their starting temperature, and then to 300 K in a few ps. VASP, in r²SCAN+rVV10 without spin, then relaxed each glass's atoms and volume at 0 K. Springs kept the hot anions from pairing. So fast a quench leaves more disorder than a real glass has, and the composition may really crystallise or unmix.", "cell": "Number 6 of 6. One cell's values scatter about the glass's.", "atoms_in_the_cell": {"Al": 1, "Hf": 31, "La": 1, "O": 65}, "structure": {"method": "A learned potential's quench, last relaxed in r²SCAN+rVV10 by our DFT code.", "cubic_cell_side_angstrom": 10.701, "positions_angstrom": {"Al": [[10.07, 0.39, 7.23]], "Hf": [[3.58, 3.35, 8.5], [2.02, 9.25, 0.75], [1.06, 10.27, 4.82], [6.22, 3.64, 10.32], [2.13, 6.77, 9.23], [9.62, 7.82, 4.37], [1.07, 3.68, 10.56], [7.01, 2.28, 6.97], [9.89, 2.93, 5.61], [7.02, 0.54, 1.07], [8.31, 3.54, 2.44], [6.31, 8.49, 3.59], [4.73, 9.06, 9.42], [2.59, 7.34, 3.75], [4.74, 6.81, 1.33], [1.52, 5.27, 5.89], [4.61, 3.71, 2.66], [4.24, 8.26, 6.29], [1.42, 3.0, 3.22], [9.95, 0.41, 2.18], [7.07, 5.37, 5.1], [9.56, 9.73, 9.94], [9.2, 2.29, 9.59], [3.84, 1.33, 0.45], [7.6, 9.2, 6.56], [4.25, 10.7, 3.72], [3.48, 2.54, 5.59], [0.25, 6.14, 1.87], [2.04, 0.19, 8.38], [8.08, 6.86, 0.73], [6.05, 6.35, 8.59]], "La": [[9.52, 6.04, 8.14]], "O": [[10.21, 0.87, 5.48], [4.89, 2.25, 9.61], [3.01, 2.7, 1.76], [4.82, 1.94, 4.03], [8.49, 9.81, 1.18], [6.62, 7.13, 2.11], [3.11, 6.7, 5.58], [0.68, 6.07, 10.6], [0.29, 10.19, 0.69], [3.01, 9.18, 4.71], [2.76, 1.72, 7.4], [8.19, 0.56, 9.97], [3.12, 10.38, 10.05], [2.95, 4.26, 6.81], [1.02, 5.83, 3.87], [9.05, 7.7, 6.34], [2.33, 2.16, 9.89], [1.16, 6.41, 7.59], [0.83, 8.15, 4.84], [6.08, 8.42, 7.7], [5.85, 7.03, 5.07], [2.6, 4.76, 9.6], [3.21, 10.58, 1.9], [6.03, 10.28, 2.63], [5.28, 4.85, 0.96], [7.88, 2.91, 0.53], [10.28, 4.76, 6.34], [8.6, 6.0, 4.23], [1.23, 8.65, 9.57], [8.24, 1.46, 2.54], [0.96, 10.18, 6.86], [5.96, 7.58, 10.3], [0.98, 4.27, 1.76], [3.15, 3.87, 4.09], [0.91, 1.09, 3.09], [5.53, 10.47, 10.59], [7.24, 5.7, 7.11], [7.43, 5.52, 9.93], [0.04, 0.66, 8.94], [3.65, 9.64, 7.69], [9.05, 5.15, 1.42], [7.96, 9.03, 4.52], [3.64, 5.76, 2.61], [9.96, 3.28, 3.56], [1.21, 3.14, 5.29], [4.33, 8.2, 2.8], [3.46, 7.83, 0.02], [7.84, 3.4, 5.52], [9.24, 2.03, 7.42], [10.21, 9.73, 3.55], [10.36, 3.92, 9.2], [6.56, 4.23, 3.34], [1.55, 7.77, 2.01], [5.13, 4.67, 8.85], [7.1, 0.41, 6.6], [5.39, 9.57, 5.14], [9.04, 9.79, 7.87], [2.69, 0.87, 4.8], [5.55, 2.19, 1.34], [5.1, 2.8, 6.8], [10.42, 2.2, 0.59], [4.04, 7.13, 8.25], [7.41, 3.04, 8.75], [8.97, 7.81, 9.91], [9.47, 7.46, 2.21]]}}, "density": {"method": "The volume that VASP's r²SCAN+rVV10 gave after the learned potential's quench.", "known_error": "It was 4% from the measured density (root mean square) in 45 oxide glasses and dense films.", "g_per_cm3": 9.13}, "thermal_conductivity": {"method": "Calculated by the harmonic theory of Allen and Feldman, in r²SCAN+rVV10 without spin, by our plane-wave PAW DFT code. That relaxed the cell's atoms again at its volume, to 0.003 eV/Å, and found its force constants by perturbation theory, at 500 eV and Γ. They were interpolated to 4×4×4 wavevectors, with the long-ranged forces of the Born charges. A mode's diffusivity sums its couplings to the others by the heat flux, and we gave that sum's delta function a Gaussian's standard deviation of 1.2 meV, which is four spacings of the lower half of the modes. The modes have Bose–Einstein statistics, and the structure is frozen at every temperature. Anharmonicity, the long free paths of sound waves, any electrons' heat and a film's interfaces are left out.", "known_error": "It usually reads low, and it failed its check on films. For about 55 bulk oxide glasses at room temperature, it gave a median 0.8 of the measured value, and 0.65 to 1.1 for eight in ten. About a quarter of those were measured as diffusivities, which we multiplied by our own heat capacities. For 19 oxide and nitride films the median was 0.8 too, but that range was 0.5 to 1.6, and it predicted the changes between one laboratory's films no better than assuming none. In–Zn and In–Ga–Zn oxides read 0.45 to 0.75, and no oxide of Hf or Zr could be checked. Other temperatures are nearly unchecked, and the cold values can be much lower still, as Si₃N₄'s was at 100 K.", "at_300_k_w_per_m_k": 0.842, "along_x_y_and_z_at_300_k_w_per_m_k": [0.82, 0.835, 0.871], "by_temperature_w_per_m_k": {"100 K": 0.423, "150 K": 0.576, "200 K": 0.694, "250 K": 0.78, "300 K": 0.842, "400 K": 0.92, "500 K": 0.964, "600 K": 0.99}}, "dielectric_response": {"method": "Perturbation theory in r²SCAN+rVV10 by our DFT code, on a shifted 2×2×2 mesh, with the ions' part from the harmonic modes at Γ. One soft mode can dominate that part in a cell.", "known_error": "These weren't themselves checked against measurements. In 356 oxide cells both constants were a median 2% above those of a method in VASP, whose static constant erred by about 25% against measured oxides. That one was 1.6 to 1.8 times too high for five of nine films with much La or Zr, and only 0.4 to 0.6 of the four highest measured constants, those of Nb₂O₅, SrTa₂O₆, LaLuO₃ and a bismuth borate.", "electronic_dielectric_constant": 4.3, "static_dielectric_constant": 18.2, "mean_born_charges_e": {"Al": 2.66, "Hf": 4.96, "La": 4.44, "O": -2.48}}, "run_times": ["r²SCAN+rVV10 relaxation, perturbation theory with a field and Allen–Feldman sums in our DFT code (98 atoms): 763 s on 16 vCPUs (AMD EPYC)."]}